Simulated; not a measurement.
{"formula": "C2H16B9N", "space_group": "P2_1", "property": "band gap", "method": {"name": "HSE06, without phonons or spin–orbit coupling, but for the values that name the coupling", "program": "dft", "known_error": "In our tests on crystals of molecules or rare-gas atoms, HSE06's gap was 2 to 4.6 eV narrower than our G₀W₀'s and 3.8 narrower than one measured band gap, though 0.3 above one edge of absorption."}, "notes": ["HSE06's band edges were sought on its k-mesh, at points where the ground state's bands lie at or near their edges, and where its own levels pointed to a narrower gap. So a place that symmetry doesn't fix is usually taken from those bands, and is only rough.", "Coordinates of k are in the reciprocal axes of the conventional cell."], "values": {"band_gap_eV": 4.53, "gap_type": "indirect", "valence_top_at": "zone-boundary point k = (0.5, 0, 0)", "conduction_bottom_at": "zone-boundary point k = (0.5, 0, −0.5)", "least_direct_gap_eV": 4.58, "least_direct_gap_at": "near k = (0.46, 0, 0.41)", "band_gap_with_spin_orbit_eV": 4.53}, "structure": {"cell": {"a": 5.502, "b": 8.905, "c": 9.754, "beta": 90.32}, "sites": [["C", "2a", 0.0124, -0.0002, 0.1721], ["C", "2a", 0.1161, 0.5, 0.7011], ["H", "2a", 0.0596, -0.0027, 0.631], ["H", "2a", 0.0682, 0.1143, 0.147], ["H", "2a", 0.1054, 0.4562, 0.9092], ["H", "2a", 0.1063, 0.6674, 0.1105], ["H", "2a", 0.0954, 0.3444, 0.1083], ["H", "2a", 0.1721, 0.9276, 0.1816], ["H", "2a", 0.1865, 0.7769, 0.4001], ["H", "2a", 0.2373, 0.2218, 0.3936], ["H", "2a", 0.2761, 0.1495, 0.7796], ["H", "2a", 0.3187, 0.9343, 0.8043], ["H", "2a", 0.4039, 0.7192, 0.8476], ["H", "2a", 0.4326, 0.0152, 0.9899], ["H", "2a", 0.4352, 1.0031, 0.5167], ["H", "2a", 0.443, 0.8207, 0.6591], ["H", "2a", 0.4719, 0.2032, 0.6453], ["H", "2a", 0.4863, 0.3178, 0.8373], ["B", "2a", 0.1455, 0.5011, 0.3304], ["B", "2a", 0.2393, 0.4038, 0.1822], ["B", "2a", 0.2418, 0.6048, 0.1872], ["B", "2a", 0.2955, 0.6709, 0.3582], ["B", "2a", 0.3155, 0.337, 0.3505], ["B", "2a", 0.3503, 0.5046, 0.4655], ["B", "2a", 0.4966, 0.5084, 0.1247], ["B", "2a", 0.4818, 0.1974, 0.7833], ["B", "2a", 0.4776, 0.8293, 0.7931], ["N", "2a", 0.2189, 0.5006, 0.5991]], "relaxed_in": "r²SCAN+rVV10", "starting_structure": "a measured one from the Crystallography Open Database"}, "ground_state": {"method": "r²SCAN+rVV10", "program": "dft", "energy_above_hull_meV_per_atom": 172, "band_gap_eV": 3.84, "magnetic_order": "none"}, "notes_on_the_results": {"notes": ["Spin–orbit coupling doesn't change the gap in r²SCAN on this structure, and so is taken not to change HSE06's."]}, "run_times": {"this_property": ["HSE06 single point with band energies (56 atoms, 18 k-points, bands at 7 k-points): 30 s on 16 vCPUs (AMD EPYC).", "r²SCAN single point, 2 runs (56 atoms): 8 s (24 k-points) and 22 s (90 k-points) on 16 vCPUs (AMD EPYC).", "r²SCAN single point with band energies, 3 runs (56 atoms, 24 k-points): from 20 s (bands at 35 k-points) to 29 s (bands at 74 k-points) on 16 vCPUs (AMD EPYC), summing to 69 s.", "r²SCAN+SOC single point with band energies (56 atoms, 24 k-points, with a search for the band edges over many further k-points): 82 s on 16 vCPUs (AMD EPYC).", "Together these used 56 vCPU-minutes.", "Of these, the runs added for a study of the band edges with spin–orbit coupling (methods run: r²SCAN, r²SCAN+SOC) used 48 vCPU-minutes.", "A calculation may also rest on runs that weren't added for it."]}}